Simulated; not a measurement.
{"formula": "W3Mo", "space_group": "P4/mmm", "property": "vacancy", "of": {"defect": "W vacancy", "site": ["W", "2e", 0, 0.5, 0.5], "charge": 0}, "method": {"name": "r²SCAN supercell, relaxed in a fixed cell", "program": "dft", "known_error": "In 25 pure metals the vacancy's energy was 0.3 eV from the measured one on average and up to 1.1 eV off; no alloy or metallic compound was checked, and of magnetic compounds only two oxides, whose O vacancies were 0.3 and 0.9 eV too high."}, "notes": ["It is in a supercell of 48 atoms that repeats every 9.5 Å.", "In the compound the chemical potential of W is at most its element's, and wherever it is lower, the vacancy costs less by as much.", "An element's sites are numbered in the order in which the structure lists them.", "The values leave out spin–orbit coupling."], "values": {"formation_energy_with_its_atom_put_in_its_element_eV": 3.49, "the_same_with_no_atom_moved_eV": 3.57, "element_as": "bcc W (space group Im-3m)", "change_of_net_moment_muB": 0.0}, "structure": {"cell": {"a": 4.475, "c": 3.164}, "sites": [["W", "1a", 0, 0, 0], ["W", "2e", 0, 0.5, 0.5], ["Mo", "1c", 0.5, 0.5, 0]], "relaxed_in": "r²SCAN", "starting_structure": "a calculated one from the Alexandria database"}, "ground_state": {"method": "r²SCAN", "program": "dft", "energy_above_hull_meV_per_atom": 3, "magnetic_order": "none"}, "notes_on_the_results": {"notes": ["Of the sites that DFT relaxed, the cheapest is W2.", "Relaxing moves the nearest atoms: 10 W by 0.02 Å inwards; 4 Mo by 0.02 Å inwards.", "A learned potential (PET-OMat) gave DFT its first guesses, and found no other low minimum by pushing the atoms around this vacancy. Also relaxed: W1, 0.10 eV higher (its largest move is Mo's 0.03 Å)."]}, "run_times": {"this_property": ["The learned potential PET-OMat, relaxations of a supercell with a vacancy (47 atoms, 2 defect positions): 50 s on 16 vCPUs (AMD EPYC).", "r²SCAN relaxation in a fixed cell, 3 runs (3×3×3 k-mesh, 4 steps): from 32 s to 42 s (both of those: 47 atoms) on 16 vCPUs (AMD EPYC), summing to 1.8 min.", "r²SCAN single point, 9 runs: from 20 s (4 atoms, 2,160 k-points) to 2.6 min (47 atoms, 180 k-points) on 16 vCPUs (AMD EPYC), summing to 10 min.", "r²SCAN single point (4 atoms, 324 k-points): 7 s on 4 vCPUs (AMD EPYC).", "Together these used 3.4 vCPU-hours.", "Its runs, timed or not, include those on the perfect crystal, but not any shared ones behind its element's energy."]}}